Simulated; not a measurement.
{"material": "amorphous Si₆₁Al₃₀Ge₉ oxide", "nominal_atomic_percent": {"Al": 10.53, "Ge": 3.16, "O": 64.91, "Si": 21.4}, "how_its_cells_were_made": "The learned potential PET-MAD-S 1.6 cooled 6 melts of about 99 atoms (starting temperature 3900 to 4300 K) at 85 to 95 K/ps, with its pressure corrected to DFT's, to 45% of their starting temperature, and then to 300 K in a few ps. VASP, in r²SCAN+rVV10 without spin, then relaxed each glass's atoms and volume at 0 K. Springs kept the hot anions from pairing. So fast a quench leaves more disorder than a real glass has, and the composition may really crystallise or unmix.", "cells": 6, "density": {"method": "The volume that VASP's r²SCAN+rVV10 gave after the learned potential's quench.", "known_error": "It was 4% from the measured density (root mean square) in 45 oxide glasses and dense films.", "g_per_cm3": 2.54}, "thermal_conductivity": {"method": "Calculated by the harmonic theory of Allen and Feldman, in r²SCAN+rVV10 without spin, by our plane-wave PAW DFT code. That relaxed each cell's atoms again at its volume, to 0.003 eV/Å, and found its force constants by perturbation theory, at 500 eV and Γ. They were interpolated to 4×4×4 wavevectors, with the long-ranged forces of the Born charges. A mode's diffusivity sums its couplings to the others by the heat flux, and we gave that sum's delta function a Gaussian's standard deviation of 1.4 to 1.5 meV, which is four spacings of the lower half of the modes. The modes have Bose–Einstein statistics, and the structure is frozen at every temperature. Anharmonicity, the long free paths of sound waves, any electrons' heat and a film's interfaces are left out.", "known_error": "It usually reads low, and it failed its check on films. For about 55 bulk oxide glasses at room temperature, it gave a median 0.8 of the measured value, and 0.65 to 1.1 for eight in ten. About a quarter of those were measured as diffusivities, which we multiplied by our own heat capacities. For 19 oxide and nitride films the median was 0.8 too, but that range was 0.5 to 1.6, and it predicted the changes between one laboratory's films no better than assuming none. In–Zn and In–Ga–Zn oxides read 0.45 to 0.75, and no oxide of Hf or Zr could be checked. Other temperatures are nearly unchecked, and the cold values can be much lower still, as Si₃N₄'s was at 100 K.", "numerical_tests": "In tests on three to fourteen oxide cells each, other k-points, a higher cutoff or HSE06 moved the value at 300 K by under 2%. Twice the atoms moved Al₂O₃'s by 2%, and SiO₂'s by −1 ± 8%. VASP's force constants, with our own sum, agreed within 3% in two cells.", "at_300_k_w_per_m_k": 0.879, "its_standard_error_over_the_cells": 0.03, "by_cell_at_300_k_w_per_m_k": {"1": 0.905, "2": 0.924, "3": 0.938, "4": 0.902, "5": 0.774, "6": 0.829}, "thermal_diffusivity_at_300_k_mm2_per_s": 0.485, "by_temperature_w_per_m_k": {"100 K": 0.433, "150 K": 0.607, "200 K": 0.727, "250 K": 0.814, "300 K": 0.879, "400 K": 0.967, "500 K": 1.02, "600 K": 1.06}}, "minimum_thermal_conductivity": {"method": "Cahill and Pohl's formula, for comparison, with the speeds of sound from Voigt's averages of VASP's r²SCAN+rVV10 elastic constants. For those a learned potential proposed how the ions follow a strain.", "known_error": "For about 75 oxides and nitrides, the value at 300 K was a median 1.0 times the measured one, and 0.7 to 1.6 for eight in ten. Such cells' Young's moduli average about a fifth under the measured ones, so the speeds are probably a tenth low.", "longitudinal_and_transverse_speeds_km_per_s": [5.94, 3.48], "at_300_k_w_per_m_k": 1.1, "at_high_temperature_w_per_m_k": 1.2}, "thermodynamics": {"method": "Our harmonic sums over the same r²SCAN+rVV10 modes of our DFT code, at constant volume.", "known_error": "They weren't checked against measurements. They leave out anharmonicity, expansion, the glass transition and the configurational entropy.", "heat_capacity_j_per_g_k": {"100 K": 0.253, "150 K": 0.4, "200 K": 0.524, "250 K": 0.627, "300 K": 0.712, "400 K": 0.84, "500 K": 0.925, "600 K": 0.983}, "vibrational_entropy_at_300_k_j_per_k_and_mole_of_atoms": 14.5, "zero_point_energy_mev_per_atom": 98.5}, "vibrations": {"method": "Our sums over the same harmonic r²SCAN+rVV10 modes and Allen–Feldman diffusivities of our DFT code, with the cells pooled. A participation ratio is 1 where all atoms share a mode's energy equally.", "known_error": "They weren't checked against measurements. In four cells of various glasses, VASP's wavenumbers agreed within about 5 cm⁻¹ (root mean square). So small a cell describes the lowest band poorly, and overstates a localised mode's participation ratio.", "columns": ["per cent of the modes", "their mean diffusivity in mm²/s", "per cent of the conductivity at 300 K", "their mean participation ratio at Γ", "per cent of the infrared intensity at Γ, by the Born charges of every cell"], "by_wavenumber_per_cm": {"0 to 100": [5.6, 0.91, 16.8, 0.45, 0.1], "100 to 200": [12.2, 0.7, 27.5, 0.49, 0.8], "200 to 300": [13.4, 0.562, 22.5, 0.46, 2.8], "300 to 400": [13.1, 0.413, 14.5, 0.45, 5.7], "400 to 500": [10.7, 0.304, 7.6, 0.43, 8.6], "500 to 600": [6.9, 0.267, 3.6, 0.34, 5.5], "600 to 700": [6.6, 0.265, 2.8, 0.3, 6.1], "700 to 800": [7.8, 0.232, 2.3, 0.27, 9.6], "800 to 900": [5.2, 0.155, 0.8, 0.18, 9.9], "900 to 1000": [4.1, 0.087, 0.3, 0.09, 10.9], "1000 to 1100": [7.3, 0.173, 0.7, 0.16, 23.9], "1100 to 1200": [5.7, 0.269, 0.6, 0.15, 14.1], "1200 to 1300": [1.2, 0.212, 0.1, 0.07, 1.9], "1300 to 1400": [0.1, 0.038, 0.0, 0.02, 0.2]}}, "dielectric_response": {"method": "Perturbation theory in r²SCAN+rVV10 by our DFT code, on a shifted 2×2×2 mesh, with the ions' part from the harmonic modes at Γ. One soft mode can dominate that part in a cell, so these are medians over every cell.", "known_error": "These weren't themselves checked against measurements. In 356 oxide cells both constants were a median 2% above those of a method in VASP, whose static constant erred by about 25% against measured oxides. That one was 1.6 to 1.8 times too high for five of nine films with much La or Zr, and only 0.4 to 0.6 of the four highest measured constants, those of Nb₂O₅, SrTa₂O₆, LaLuO₃ and a bismuth borate.", "electronic_dielectric_constant": 2.3, "static_dielectric_constant": 4.79, "mean_born_charges_e": {"Al": 2.67, "Ge": 3.2, "O": -1.65, "Si": 3.21}}, "run_times": ["r²SCAN+rVV10 relaxation, perturbation theory with a field and Allen–Feldman sums in our DFT code, 6 runs (97 to 102 atoms): 387 to 537 s each on 16 vCPUs (AMD EPYC)."]}